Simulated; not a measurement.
{"case": "Bi in place of As or P at the interface of In₀.₅Al₀.₅As on InP(001)", "method": "The results below are calculated by density functional theory, and not measured. Each follows the name of its functional. The learned potential PET-MAD relaxed 72 starting structures. From its lowest and displacements of the best, r²SCAN in our DFT code (PAW, 500 eV, Gaussian smearing of 0.1 eV) relaxed 18 to 0.02 eV/Å on a shifted 3×3 k-mesh, and gave the listed sites' values on 7×7. The cell keeps the clean superlattice's size. HSE06, also in our DFT code, ran on the whole cell at r²SCAN's structures. Its value is its difference from r²SCAN on 2×2, added to r²SCAN's. Taking that on 2×2 with another shift instead moves the energies and shifts that are given by up to 0.01 eV. Band edges are the bulk crystal's in the same functional, placed in the cell by the potential at its atoms. For the lower density, only each region's lowest site, and any undistorted rival of a distorted one, were relaxed again by r²SCAN in a wider cell, with spin where they had it and values on 4×4. The meshes leave a change of under about 0.03 eV between the densities unresolved. A site has spin only where a moment is given. Nothing has spin–orbit coupling.", "check_against_measurements": "Eight partition energies, of B, P and As between Si or Ge and SiGe and of Be and Zn at junctions on GaAs and InP, were compared with values worked out from measured concentrations, after scaling to the measured alloy where that differed. r²SCAN had the preferred side right in all eight and missed them by 0.05 eV (root mean square), and HSE06 by 0.07 eV, against 0.12 eV for guessing no preference. Arsenic was tested only against Ge, and the values on Si are means over two ordered alloys, of which that with 25% Ge gave P no preference. No measurement tested the segregation energies to the interface itself, the shifts, the offsets, any interstitial, any other dopant or host, or any other sort of junction.", "numerical_checks": "In 13 cases at such junctions, r²SCAN single points in VASP came within 0.02 eV of our DFT code's for one segregation energy each and any shift, and a finer k-mesh moved those by up to 0.02 eV. A longer search found no lower site for that energy. In eight more, with Li, Na, Cu, Br, Tl, Pb, Sc and Cd, r²SCAN in VASP came within 0.03 eV.", "limits": "This is one ordered interface at 0 K, with one dopant atom in each cell. It has no steps, dislocations, vacancies, clusters or second phases, which can dominate a real sample, and nothing tests whether so much of the dopant would dissolve.", "interface": "Calculated figures here are r²SCAN's, unless another method is named. The cell is a coherent (001) superlattice of 28 Å of InP and 31 Å of In₀.₅Al₀.₅As, in the zinc-blende structure, at r²SCAN's lattice constant of InP (a = 5.907 Å). The In₀.₅Al₀.₅As is stretched by 0.4% in the plane. The In₀.₅Al₀.₅As is an ordered stand-in for the random alloy, in which every As has two In and two Al neighbours. Its cations have the CuAu order, along an axis in the interface's plane. At both interfaces the InP ends in In, which bonds to As. The atoms and the period were relaxed in r²SCAN from the ideal lattice's sites. No intermixed or stepped interface was tried, and there are no dislocations.", "definitions": "The segregation energy is that of the cell with Bi on the lowest site found at the interface, less that with it on the lowest found in one side's interior, both in place of As or P. It is negative where the dopant prefers the interface, which reaches from about 5.4 Å under the boundary to 3.0 Å over it. The boundary is the height at which InP, below, meets In₀.₅Al₀.₅As. The energies in sites count from that lowest site at the interface. Every cell is neutral and has one dopant, so in an interior too the dopants form a sheet. Its carriers can pass to the other side, 1 to 2 nm away, so that reference isn't a bulk crystal's at a set Fermi level. The shift is the rise that the dopant gives to the bands of In₀.₅Al₀.₅As against those of InP, from the electrostatic potential at each side's deep atoms, followed along its slope to the boundary. Only one of the cell's two interfaces is doped. An offset is the edge of In₀.₅Al₀.₅As less that of InP. Sites that replace different atoms are compared at the chemical potentials that the crystals InP, InAs and AlAs set. It wasn't tried in place of In or Al or as an interstitial, where it may lie lower.", "dopant_density_in_1e14_per_cm2": 1.43, "segregation_energy_eV": {"from the interior of InP": {"r2SCAN": -0.03, "HSE06": -0.04}, "from the interior of In₀.₅Al₀.₅As": {"r2SCAN": -0.1, "HSE06": -0.09}}, "band_offset_shift_eV": {"r2SCAN": -0.01, "HSE06": -0.01}, "lowest_site_at_the_interface": {"relaxed_in": "r2SCAN", "place": "the second atomic layer of InP", "sort": "in place of P", "height_over_the_boundary_A": -2.2, "neighbours": "4 In at 2.79 to 2.80 Å", "replaces_atom": 69}, "partition_energy_eV": {"inside In₀.₅Al₀.₅As less inside InP": {"r2SCAN": 0.07, "HSE06": 0.05}}, "band_offsets_eV": {"r2SCAN": {"clean": {"valence": 0.15, "conduction": 0.27}, "doped": {"valence": 0.14, "conduction": 0.26}}, "HSE06": {"clean": {"valence": 0.19, "conduction": 0.25}, "doped": {"valence": 0.18, "conduction": 0.24}}}, "at_a_lower_density_in_r2SCAN": {"dopant_density_in_1e14_per_cm2": 0.72, "segregation_energy_eV": {"from the interior of InP": -0.03, "from the interior of In₀.₅Al₀.₅As": -0.14}, "band_offset_shift_eV": 0.0, "neighbours_at_the_interface": "4 In at 2.80 to 2.81 Å"}, "sites": [{"relaxed_in": "r2SCAN", "place": "the interior of InP", "sort": "in place of P", "height_over_the_boundary_A": -14.1, "neighbours": "4 In at 2.79 Å", "replaces_atom": 37, "counts_as_the_interface": false, "energy_eV": {"r2SCAN": 0.03, "HSE06": 0.04}}, {"relaxed_in": "r2SCAN", "place": "the sixth atomic layer of InP", "sort": "in place of P", "height_over_the_boundary_A": -8.2, "neighbours": "4 In at 2.79 Å", "replaces_atom": 53, "counts_as_the_interface": false, "energy_eV": {"r2SCAN": 0.03}}, {"relaxed_in": "r2SCAN", "place": "the fourth atomic layer of InP", "sort": "in place of P", "height_over_the_boundary_A": -5.2, "neighbours": "4 In at 2.79 Å", "replaces_atom": 61, "counts_as_the_interface": true, "energy_eV": {"r2SCAN": 0.03, "HSE06": 0.03}, "band_offset_shift_eV": {"r2SCAN": 0.0, "HSE06": 0.0}}, {"relaxed_in": "r2SCAN", "place": "the second atomic layer of InP", "sort": "in place of P", "height_over_the_boundary_A": -2.2, "neighbours": "4 In at 2.79 to 2.80 Å", "replaces_atom": 69, "counts_as_the_interface": true, "energy_eV": {"r2SCAN": 0.0, "HSE06": 0.0}, "band_offset_shift_eV": {"r2SCAN": -0.01, "HSE06": -0.01}}, {"relaxed_in": "r2SCAN", "place": "the first atomic layer of In₀.₅Al₀.₅As", "sort": "in place of As", "height_over_the_boundary_A": 0.8, "neighbours": "1 Al at 2.67 Å and 3 In at 2.79 to 2.80 Å", "replaces_atom": 77, "counts_as_the_interface": true, "energy_eV": {"r2SCAN": 0.05}, "band_offset_shift_eV": {"r2SCAN": 0.0}}, {"relaxed_in": "r2SCAN", "place": "the interior of In₀.₅Al₀.₅As", "sort": "in place of As", "height_over_the_boundary_A": 15.4, "neighbours": "2 Al at 2.68 Å and 2 In at 2.79 Å", "replaces_atom": 117, "counts_as_the_interface": false, "energy_eV": {"r2SCAN": 0.1, "HSE06": 0.09}}], "change_in_an_electrons_potential_energy": {"about": "In r²SCAN, with the dopant on that lowest site: the median over the other atoms in slices of 4 Å, against the deep atoms of InP.", "height_over_the_boundary_A": [-26, -22, -19, -14, -10, -6, -2, 2, 6, 10, 14, 18, 22, 26, 29], "eV": [0.0, 0.0, 0.0, 0.0, 0.0, -0.01, 0.02, -0.02, -0.01, -0.01, -0.01, 0.0, 0.0, 0.0, 0.0]}, "structures": {"about": "Cartesian positions in Å, both relaxed in r²SCAN. The doped one has the lowest site at the interface, and began from PET-MAD's relaxed structure. Atoms count from 1.", "cell": [[8.3534, 0.0, 0.0], [0.0, 8.3534, 0.0], [0.0, 0.0, 59.0332]], "boundary_z": 28.12, "clean": ["In 0.000 0.000 0.766", "In 4.176 4.177 0.767", "In 4.176 0.000 0.718", "In 0.000 4.177 0.719", "P 2.099 0.019 2.221", "P 6.276 4.196 2.221", "P 6.253 -0.020 2.221", "P 2.077 4.157 2.221", "In 2.088 2.088 3.719", "In 6.265 6.265 3.718", "In 2.088 6.265 3.680", "In 6.264 2.088 3.680", "P 4.185 2.090 5.176", "P 0.009 6.267 5.176", "P 4.167 6.262 5.176", "P -0.010 2.085 5.176", "In 0.000 -0.001 6.655", "In 4.176 4.176 6.655", "In 4.176 -0.001 6.650", "In 0.000 4.176 6.650", "P 2.089 0.001 8.129", "P 6.266 4.178 8.129", "P 6.264 -0.003 8.129", "P 2.087 4.174 8.129", "In 2.088 2.087 9.608", "In 6.265 6.264 9.608", "In 2.088 6.264 9.604", "In 6.265 2.088 9.604", "P 4.177 2.088 11.083", "P 0.001 6.264 11.083", "P 4.176 6.264 11.083", "P -0.001 2.087 11.083", "In 0.000 -0.001 12.560", "In 4.176 4.176 12.560", "In 4.176 -0.001 12.559", "In 0.000 4.176 12.560", "P 2.088 -0.001 14.036", "P 6.265 4.176 14.036", "P 6.265 -0.001 14.036", "P 2.088 4.176 14.036", "In 2.088 2.087 15.513", "In 6.265 6.264 15.513", "In 2.088 6.264 15.513", "In 6.265 2.087 15.513", "P 4.176 2.086 16.990", "P -0.001 6.263 16.990", "P 4.177 6.265 16.990", "P 0.000 2.088 16.990", "In 0.000 -0.001 18.464", "In 4.176 4.176 18.464", "In 4.176 -0.001 18.468", "In 0.000 4.176 18.468", "P 2.086 -0.002 19.943", "P 6.263 4.175 19.943", "P 6.267 0.000 19.943", "P 2.090 4.177 19.943", "In 2.088 2.088 21.418", "In 6.264 6.264 21.417", "In 2.088 6.264 21.422", "In 6.265 2.088 21.422", "P 4.174 2.079 22.897", "P -0.003 6.255 22.897", "P 4.179 6.274 22.897", "P 0.002 2.097 22.897", "In -0.001 0.000 24.354", "In 4.176 4.176 24.354", "In 4.176 0.000 24.392", "In -0.001 4.176 24.392", "P 2.068 -0.012 25.852", "P 6.245 4.165 25.852", "P 6.284 0.011 25.852", "P 2.107 4.188 25.852", "In 2.088 2.088 27.306", "In 6.265 6.265 27.306", "In 2.088 6.265 27.354", "In 6.265 2.089 27.354", "As 4.153 1.977 28.913", "As -0.024 6.154 28.913", "As 4.200 6.378 28.913", "As 0.023 2.201 28.913", "In -0.002 0.001 30.344", "In 4.175 4.177 30.344", "Al 4.175 0.001 30.388", "Al -0.001 4.178 30.387", "As 2.166 -0.110 31.831", "As 6.343 4.067 31.831", "As 6.185 0.112 31.831", "As 2.008 4.288 31.831", "In 2.087 2.089 33.275", "In 6.264 6.266 33.275", "Al 2.087 6.266 33.315", "Al 6.264 2.090 33.315", "As 4.255 1.998 34.761", "As 0.078 6.175 34.761", "As 4.096 6.358 34.762", "As -0.080 2.182 34.761", "In -0.001 0.002 36.224", "In 4.175 4.178 36.224", "Al 4.176 0.001 36.229", "Al -0.001 4.178 36.229", "As 2.175 -0.090 37.692", "As 6.352 4.086 37.692", "As 6.176 0.093 37.692", "As 1.999 4.270 37.692", "In 2.087 2.089 39.155", "In 6.264 6.266 39.155", "Al 2.087 6.266 39.159", "Al 6.264 2.089 39.159", "As 4.264 2.000 40.622", "As 0.087 6.177 40.622", "As 4.087 6.356 40.622", "As -0.089 2.179 40.622", "In -0.001 0.001 42.087", "In 4.175 4.178 42.088", "Al 4.176 0.002 42.088", "Al -0.001 4.178 42.088", "As 2.177 -0.088 43.553", "As 6.353 4.088 43.553", "As 6.175 0.091 43.553", "As 1.998 4.267 43.553", "In 2.087 2.090 45.018", "In 6.264 6.266 45.018", "Al 2.087 6.266 45.018", "Al 6.264 2.089 45.018", "As 4.265 2.001 46.483", "As 0.089 6.177 46.483", "As 4.086 6.354 46.484", "As -0.090 2.177 46.484", "In -0.001 0.000 47.951", "In 4.176 4.177 47.951", "Al 4.176 0.001 47.947", "Al -0.001 4.177 47.947", "As 2.179 -0.087 49.414", "As 6.356 4.089 49.414", "As 6.173 0.089 49.414", "As 1.996 4.266 49.414", "In 2.088 2.089 50.882", "In 6.264 6.266 50.881", "Al 2.088 6.266 50.877", "Al 6.264 2.089 50.877", "As 4.268 2.009 52.344", "As 0.091 6.186 52.344", "As 4.085 6.345 52.344", "As -0.092 2.168 52.344", "In 0.000 0.000 53.831", "In 4.176 4.177 53.831", "Al 4.176 0.000 53.791", "Al -0.001 4.177 53.791", "As 2.198 -0.079 55.275", "As 6.375 4.098 55.275", "As 6.154 0.079 55.275", "As 1.977 4.256 55.275", "In 2.088 2.089 56.762", "In 6.265 6.265 56.762", "Al 2.088 6.265 56.719", "Al 6.265 2.088 56.719", "As 4.288 2.112 58.193", "As 0.112 6.289 58.193", "As 4.064 6.241 58.193", "As -0.112 2.065 58.193"], "doped": ["In 0.010 -0.049 0.866", "In 4.187 4.127 0.866", "In 4.187 -0.049 0.816", "In 0.010 4.128 0.816", "P 2.110 -0.029 2.313", "P 6.287 4.148 2.314", "P 6.263 -0.068 2.314", "P 2.087 4.108 2.314", "In 2.099 2.039 3.807", "In 6.275 6.217 3.808", "In 2.099 6.217 3.767", "In 6.275 2.040 3.768", "P 4.196 2.043 5.259", "P 0.020 6.220 5.259", "P 4.177 6.215 5.259", "P 0.001 2.037 5.259", "In 0.011 -0.048 6.734", "In 4.186 4.129 6.732", "In 4.187 -0.048 6.728", "In 0.012 4.129 6.726", "P 2.100 -0.045 8.204", "P 6.277 4.131 8.198", "P 6.274 -0.050 8.202", "P 2.098 4.127 8.202", "In 2.099 2.042 9.677", "In 6.276 6.215 9.673", "In 2.099 6.217 9.673", "In 6.276 2.043 9.669", "P 4.191 2.044 11.145", "P 0.010 6.215 11.144", "P 4.188 6.215 11.144", "P 0.008 2.043 11.145", "In 0.006 -0.047 12.611", "In 4.190 4.130 12.621", "In 4.193 -0.047 12.612", "In 0.010 4.129 12.620", "P 2.099 -0.047 14.072", "P 6.277 4.130 14.097", "P 6.277 -0.047 14.090", "P 2.100 4.130 14.091", "In 2.100 2.032 15.550", "In 6.277 6.220 15.568", "In 2.100 6.227 15.551", "In 6.277 2.039 15.567", "P 4.180 2.029 17.030", "P 0.020 6.227 17.031", "P 4.181 6.229 17.030", "P 0.020 2.031 17.030", "In 0.015 -0.047 18.519", "In 4.163 4.129 18.480", "In 4.188 -0.047 18.523", "In 0.037 4.129 18.486", "P 2.100 -0.049 20.006", "P 6.274 4.126 19.901", "P 6.280 -0.047 19.994", "P 2.103 4.129 19.992", "In 2.102 2.043 21.477", "In 6.276 6.169 21.406", "In 2.103 6.214 21.482", "In 6.276 2.087 21.413", "P 4.218 2.069 22.922", "P -0.022 6.163 22.915", "P 4.225 6.184 22.920", "P -0.016 2.094 22.918", "In -0.137 -0.048 24.282", "In 4.199 4.127 24.453", "In 4.338 -0.050 24.339", "In 0.011 4.130 24.492", "Bi 2.074 -0.084 25.980", "P 6.262 4.116 25.961", "P 6.304 -0.038 25.953", "P 2.124 4.139 25.963", "In 2.098 2.196 27.587", "In 6.278 6.215 27.419", "In 2.101 6.034 27.664", "In 6.277 2.040 27.469", "As 4.208 1.950 29.106", "As -0.068 6.066 29.119", "As 4.266 6.291 29.114", "As -0.013 2.178 29.113", "In 0.017 -0.053 30.504", "In 4.244 4.118 30.577", "Al 4.199 -0.054 30.553", "Al -0.033 4.119 30.619", "As 2.184 -0.165 31.990", "As 6.362 4.012 32.098", "As 6.207 0.060 32.005", "As 2.027 4.234 32.000", "In 2.100 2.033 33.441", "In 6.279 6.238 33.480", "Al 2.101 6.212 33.483", "Al 6.278 2.012 33.525", "As 4.256 1.933 34.945", "As 0.103 6.124 34.943", "As 4.100 6.309 34.942", "As -0.056 2.116 34.946", "In 0.023 -0.057 36.411", "In 4.186 4.122 36.392", "Al 4.181 -0.057 36.413", "Al 0.016 4.121 36.400", "As 2.191 -0.147 37.880", "As 6.365 4.030 37.855", "As 6.190 0.036 37.861", "As 2.013 4.215 37.862", "In 2.101 2.039 39.326", "In 6.276 6.208 39.319", "Al 2.101 6.207 39.332", "Al 6.277 2.035 39.322", "As 4.279 1.947 40.785", "As 0.097 6.119 40.785", "As 4.103 6.298 40.787", "As -0.079 2.125 40.784", "In 0.011 -0.054 42.243", "In 4.190 4.122 42.248", "Al 4.189 -0.054 42.244", "Al 0.010 4.122 42.247", "As 2.189 -0.143 43.704", "As 6.366 4.034 43.709", "As 6.187 0.037 43.706", "As 2.010 4.212 43.706", "In 2.099 2.034 45.166", "In 6.276 6.213 45.167", "Al 2.099 6.212 45.165", "Al 6.276 2.035 45.168", "As 4.277 1.948 46.627", "As 0.101 6.125 46.627", "As 4.098 6.301 46.627", "As -0.078 2.123 46.628", "In 0.011 -0.053 48.090", "In 4.187 4.125 48.089", "Al 4.188 -0.052 48.085", "Al 0.011 4.124 48.085", "As 2.191 -0.140 49.548", "As 6.367 4.037 49.547", "As 6.184 0.036 49.548", "As 2.007 4.213 49.548", "In 2.099 2.037 51.011", "In 6.276 6.213 51.010", "Al 2.099 6.213 51.005", "Al 6.276 2.037 51.005", "As 4.279 1.959 52.468", "As 0.103 6.135 52.468", "As 4.096 6.293 52.468", "As -0.081 2.117 52.468", "In 0.011 -0.051 53.950", "In 4.187 4.126 53.951", "Al 4.188 -0.051 53.908", "Al 0.011 4.126 53.908", "As 2.210 -0.128 55.389", "As 6.387 4.049 55.389", "As 6.165 0.028 55.389", "As 1.988 4.205 55.389", "In 2.099 2.038 56.871", "In 6.276 6.215 56.871", "Al 2.099 6.215 56.826", "Al 6.275 2.039 56.826", "As 4.299 2.064 58.297", "As 0.123 6.240 58.297", "As 4.075 6.191 58.296", "As -0.102 2.015 58.297"]}, "run_times": ["r²SCAN relaxation in our DFT code, 19 runs (160 atoms): 196 to 579 s each on 16 vCPUs (AMD EPYC).", "search of the dopant's sites with the learned potential PET-MAD (160 atoms): 143 s on 16 vCPUs (Intel Xeon).", "r²SCAN single point in our DFT code, 12 runs (2 to 160 atoms): 6 to 89 s each on 16 vCPUs (AMD EPYC).", "r²SCAN single point in our DFT code, 7 runs (160 atoms): 396 to 521 s each on 32 vCPUs (AMD EPYC).", "HSE06 single point in our DFT code, 10 runs (160 atoms): 128 to 171 s each on 32 vCPUs (AMD EPYC).", "HSE06 single point in our DFT code, 2 runs (2 atoms): 7 to 9 s each on 16 vCPUs (AMD EPYC).", "r²SCAN relaxation in our DFT code, 4 runs (320 atoms): 171 to 439 s each on 32 vCPUs (AMD EPYC).", "r²SCAN single point in our DFT code, 4 runs (320 atoms): 404 to 689 s each on 60 vCPUs (Intel Xeon).", "r²SCAN band edges of a bulk crystal in our DFT code, 4 runs (2 to 8 atoms): 5 to 17 s each on 16 vCPUs (AMD EPYC).", "HSE06 band edges of a bulk crystal in our DFT code, 2 runs (2 to 8 atoms): 9 to 32 s each on 16 vCPUs (AMD EPYC)."]}